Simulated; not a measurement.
{"formula": "Mg5Zn3", "space_group": "Cmmm", "property": "orbital make-up of the electronic states", "method": {"name": "r²SCAN, with Löwdin's projections of the states", "program": "our DFT code", "known_error": "In our tests on 61 crystals, our DFT code and VASP agreed within 0.05 eV on a centre and 1 point on a share nine times in ten, but another choice of orbitals often changes a share by 10 to 60% of itself, and typically moves a centre by 0.1 eV, or by 0.3 for an early metal's d and 0.7 for a metal's p."}, "notes": ["Our DFT code projects the states on free atoms' orbitals, made orthogonal by Löwdin's method, and our own script averages over energy, so counts and shares are approximate.", "A shell's centre is the mean energy of the middle 80% of its filled states, over all its element's atoms, and its marks are the means around their 10% and 90% points. Its count includes its share of the bonds, so a formally empty shell has one too.", "In our tests against measurement (in arXiv:1505.05245 and arXiv:2007.11150), r²SCAN put the d states of Zn and Cd 1.6 to 3.2 eV too high.", "Energies are from the Fermi level, and states are counted down to −17 eV. A shell may have gaps between its marks, so its centre is a mean and needn't be a level. Weight in a distant band can pull a mark far out, and the centre too.", "Densities of states are of both spins, and are converged to about 5%, except beside narrow peaks and in dips. Those at the Fermi level are averaged over about 0.1 eV, so beside a steep edge they take in its tail."], "caution": "Some of these results are doubtful; see the notes after them.", "structure": {"cell": {"a": 7.252, "b": 9.132, "c": 4.501}, "sites": [["Mg", "2a", 0, 0, 0], ["Mg", "4e", 0.25, 0.25, 0], ["Mg", "4h", 0.283, 0, 0.5], ["Zn", "2b", 0.5, 0, 0], ["Zn", "4j", 0, 0.225, 0.5]], "relaxed_in": "r²SCAN", "starting_structure": "a calculated one from the Alexandria database"}, "values": {"filled_shells": {"Zn 3d": {"electrons_per_atom": 10.0, "centre_eV": -7.59, "lower_mark_eV": -7.7, "upper_mark_eV": -7.5}}, "states_at_the_fermi_level_per_eV_per_atom": 0.32, "mean_states_per_eV_per_atom_in_ranges_from_the_fermi_level": {"−1.5 to 0 eV": 0.32, "−0.3 to 0 eV": 0.32, "0 to 0.3 eV": 0.3, "0 to 1.5 eV": 0.34}, "shares_at_the_fermi_level_percent": {"Zn 3d": 1, "the rest": 99}, "states_at_the_fermi_level_per_eV_per_atom_of_its_element": {"Zn 3d": 0.004}}, "ground_state": {"method": "r²SCAN", "program": "our DFT code", "energy_above_hull_meV_per_atom": 58, "magnetic_order": "none"}, "notes_on_the_results": {"notes": ["Within 1.5 eV of the Fermi level the density of states, per eV and atom and averaged over about 0.1 eV, is highest (0.38) at +1.10 eV. Within 1.5 eV of the Fermi level it is lowest (0.28) at +0.30 eV.", "The rest of the states lies in shells that aren't named, such as most elements' outer s, or in no orbital, as between the atoms. At the Fermi level it is so large that the named shells are a poor description. Most metals' empty p shells aren't projected on, so their neighbours' counts and shares take in part of that weight.", "The remaining notes are on the crystal's structure and ground state.", "Another structure of this formula, one built by analogy with a form of Mg₅Hg₃, in space group P6_3/mcm, lies 25 meV per atom below the crystal."]}, "run_times": {"this_property": ["Our DFT code, r²SCAN single point with density of states (8 atoms, 288 k-points, 2,160-point k-mesh for the density of states): 20 s on 16 vCPUs (Intel Xeon)."]}}